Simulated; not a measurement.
{"property": "core-level binding energies and their shifts (XPS)", "surface": "AlN(10-10), with one NH₂ on each top Al and one H on each top N", "species": "WF6 (tungsten hexafluoride), adsorbed whole. Its W is bonded to 1 N of the surface. It accepts 4 hydrogen bonds. Within the slab 1 N–H bond opened and 1 N–H bond formed.", "structure_from": "r²SCAN+rVV10 in our DFT code relaxed it, after a search with a learned potential. It's the lowest structure found in which the adsorbate stays whole, but the search also met a lower product of a reaction. In that functional it lies at -1.36 eV from the clean slab and the free adsorbate.", "series": ["Core levels after adsorption of WF6 on AlN(10-10), changing how the surface is ended"], "slab": "The slab was cut from the bulk crystal, with 4 bilayers and the same ending on its back. That and the lowest 2 bilayers are held. The best arrangements from annealing with the learned potential PET-MAD-S were at most 0.01 eV lower in DFT. Here its cell has 48 Al, 60 N, 36 H, W and 6 F in all, on 0.93 nm², which makes 1.08 of the added species per nm².", "definition": "A binding energy is the energy that takes one electron out of that atom's core shell, with the other electrons relaxed and the nuclei held, as in the main line of an X-ray photoelectron spectrum (XPS). It counts from the clean face's vacuum level, with the substrate's own lines held where they are on the clean face, as spectra are aligned in practice. A measured spectrum counts from the sample's Fermi level, and so lies several eV lower, so it's the distances between the lines here, the substrate's included, that compare with one. A shift is this line less the other, so that a positive one is a higher binding energy. Its initial-state part is the change in the depth of the shell's Kohn–Sham level without a hole, and its final-state part is the rest, which is negative where the hole is better screened. Satellites, multiplets and vibrations are left out.", "method": "Plane-wave PAW DFT in VASP 6.6.1, in r²SCAN, HSE06 and PBEsol, all on that one structure, with a cutoff of 450 eV, real-space projectors, Gaussian smearing of 0.05 eV, the Γ point, and the Coulomb kernel cut off across the vacuum. The PAW files are Al_GW, N_GW, H, W_sv_GW and F. Each energy is the difference of two self-consistent total energies, with and without the hole (ΔSCF). The hole is spherical and has no spin, and the rest of the core is frozen. The runs have no spin. The electron leaves the slab. Our own classical correction turns the thin slab, with a hole in every cell, into a thick solid with one hole. It treats the hole as a charge in a layered dielectric (after Komsa and Pasquarello, Phys. Rev. Lett. 110, 095505, 2013), whose permittivity is the slab's own answer to a field in r²SCAN. With a hole the bands' fillings are held, with few or no empty bands, so VASP's warnings of too few bands and of their order are expected. The energy is minimised until a step gains under 3 meV, or for at most 16 steps (twice, if those still gain over 30), in PBEsol from the ground state's orbitals, and then in each other functional from the last one's. That aims at the state which grows out of the ground state, though where the hole pulls an empty level down, electrons can drift into it. Charges are Bader's, from critic2, and count the hole's own. They're only a rough guide to a shift, since a hole makes its atom's basin swell, and the border between two atoms of one element moves easily. So a species' gain of Bader electrons overstates what the hole draws from the slab, most of all where its atom is bonded to the surface. A bond here is a distance within about 0.4 Å of the sum of two covalent radii.", "scale": "The calculation gives only differences, so each functional is made to match one measured line of each element, which no shift depends on: W 4f7/2 at 31.4 eV from the Fermi level in tungsten (as given by the X-Ray Data Booklet), with HSE06 made to match r²SCAN on a smaller cell of it; F 1s at 694.31 eV in HF gas (as given by Beach, 1985); N 1s at 405.52 eV in NH3 gas (as given by Jana and Herbert, 2023); Al 2p3/2 at 72.7 eV from the Fermi level in aluminium (as given by Preobrajenski et al., 2021), with HSE06 made to match r²SCAN on AlCl3 gas instead. ", "known_errors": "Our lab check was on OH, water and small molecules on oxides, half of them on TiO₂. r²SCAN missed 14 measured shifts between two lines of one element in one sample by 0.30 eV on average, or 11% of their mean size (HSE06 by 0.31 eV and PBEsol by 0.29 eV), and by 1.1 at most, and had the right sign in 14 of the 14 of 0.2 eV or more. It missed 4 distances between lines of unlike elements by 0.34 eV on average, or 0.16% (HSE06 by 0.26 eV and PBEsol by 0.53 eV), and by 0.5 at most. That met our own marks. It had no case like this one, with such a species on this sort of substrate, so these values' errors may be larger. A transition metal's own line in a compound is less sure: r²SCAN missed 6 measured shifts of Ti, Cr, Fe and Co between gases by 0.45 eV on average, or 18% (HSE06 by 0.30 eV). The scale of W and Al is set in a metallic crystal, and carries over to other materials less well. On such scales r²SCAN's binding energies of gases were off from measurements by -0.1 to +0.1 eV for Sn, -1.2 to -0.3 eV for Ti, -1.1 to -0.3 eV for Cr, +0.3 to +0.4 eV for Fe and +0.2 to +0.9 eV for Co (at most 0.3%), and no other element was tested. A distance between such a line and another element's has that error too, and shifts between like compounds should be surer. On the molecules by which we chose the PAW files, r²SCAN's shifts differed on average from those of all-electron PySCF, whose whole core relaxes, by 0.07 eV for W (1%; 4 molecules; 0.03 eV in the final-state part alone), 0.03 eV for F (3%; 8 molecules; 0.01 eV in the final-state part alone), 0.04 eV for N (1%; 8 molecules; 0.02 eV in the final-state part alone) and 0.15 eV for Al (6%; 6 molecules; 0.09 eV in the final-state part alone). In tests on a few insulators and semiconductors, a line moved by 0.03 eV on average and 0.16 at most with the holes twice as far apart, at the same coverage (21 holes, in PBEsol); by 0.03 eV on average and 0.10 at most with a thicker slab (9 holes, in PBEsol); by 0.01 eV on average and 0.08 at most with a finer k-mesh (15 holes, in PBEsol); by 0.03 eV on average and 0.13 at most with a cutoff of 600 eV and exact projectors (9 holes, in r²SCAN). Between our thin slabs of one compound, the distance of the substrate's own lines from each other varies by up to about 0.4 eV (0.7 in SrTiO₃). No shift of a surface species from a free molecule was checked against measurements, and such a one also has the error of the face's vacuum level. The lines are for this coverage, and include the field of the species in the other cells. In three PBEsol tests outside metals, a quarter of the coverage moved a line by 0.14 to 0.37 eV, or 14 to 27% of the species' change to the vacuum level. A line also depends on its structure: bonds 0.02 Å shorter moved one molecule's Hf 4f by 0.22 eV.", "substrate": {"about": "Its own lines are of a hole on one atom near the clean slab's middle, which is only 6 Å under its outermost atoms, moved by their initial-state shifts to the mean of that element's atoms there.", "binding_energy_eV": {"Al 2p3/2": {"r²SCAN": 77.44, "HSE06": 77.36, "PBEsol": 77.21}, "N 1s": {"r²SCAN": 400.87, "HSE06": 400.94, "PBEsol": 400.94}}, "electronic_permittivity_in_the_slab's_middle_in_r²SCAN": 4.1, "change_of_the_vacuum_level_from_the_clean_face's_in_r²SCAN_eV": 2.01}, "lines": [{"line": "W 4f7/2", "atom": "W1", "which_is": "W in WF6, bonded to 6 F, and to N of the surface", "atoms_like_it_with_itself": 1, "bond_lengths_ang": {"F": [1.87, 1.89, 1.89, 1.89, 1.99, 2.02], "surface N": [1.95]}, "height_over_the_clean_face's_outermost_heavy_atom_ang": 1.7, "doubt": "Its energy was slow to settle, probably as electrons drifted into a level that the hole pulls down. So every functional's value may include some or all of that transfer, and a measured line may be split, or lie higher. ", "binding_energy_eV": {"r²SCAN": 40.51, "HSE06": 40.94, "PBEsol": 39.95}, "shifts": [{"from": "free WF6's W bonded to 6 F", "eV": {"r²SCAN": -5.36, "HSE06": -5.51, "PBEsol": -5.23}, "initial-state_part_in_r²SCAN_eV": -3.4, "final-state_part_in_r²SCAN_eV": -1.96}], "in_r²SCAN": {"bader_charge_without_and_with_the_hole_e": [3.24, 3.05], "species'_gain_of_bader_electrons_with_the_hole": 0.52, "correction_for_the_hole's_images_already_included_eV": 4.11}}, {"line": "F 1s", "atom": "F2", "which_is": "F in WF6, bonded to W", "atoms_like_it_with_itself": 6, "bond_lengths_ang": {"W": [1.89]}, "height_over_the_clean_face's_outermost_heavy_atom_ang": 2.4, "binding_energy_eV": {"r²SCAN": 688.39, "HSE06": 688.37, "PBEsol": 688.37}, "shifts": [{"from": "free WF6's F bonded to W", "eV": {"r²SCAN": -5.0, "HSE06": -5.09, "PBEsol": -4.97}, "initial-state_part_in_r²SCAN_eV": -3.75, "final-state_part_in_r²SCAN_eV": -1.25}], "in_r²SCAN": {"bader_charge_without_and_with_the_hole_e": [-0.62, 0.04], "species'_gain_of_bader_electrons_with_the_hole": 0.27, "range_of_the_like_atoms'_initial-state_shifts_from_this_one_eV": [-0.08, 0.35], "correction_for_the_hole's_images_already_included_eV": 4.29}}, {"line": "N 1s", "atom": "N3", "which_is": "surface N bonded to H and Al, and to W of the species", "atoms_like_it_with_itself": 1, "bond_lengths_ang": {"H": [1.02], "Al": [1.86], "species W": [1.95]}, "height_over_the_clean_face's_outermost_heavy_atom_ang": 0.2, "binding_energy_eV": {"r²SCAN": 401.37, "HSE06": 401.47, "PBEsol": 401.39}, "shifts": [{"from": "the substrate's own line", "eV": {"r²SCAN": 0.5, "HSE06": 0.53, "PBEsol": 0.45}, "initial-state_part_in_r²SCAN_eV": 0.25, "final-state_part_in_r²SCAN_eV": 0.25}], "in_r²SCAN": {"bader_charge_without_and_with_the_hole_e": [-1.52, -1.34], "correction_for_the_hole's_images_already_included_eV": 4.05}}, {"line": "N 1s", "atom": "N4", "which_is": "surface N bonded to 3 H and Al", "atoms_like_it_with_itself": 1, "bond_lengths_ang": {"H": [1.02, 1.02, 1.05], "Al": [1.92]}, "hydrogen_bonds": ["donated to F, 1.89 Å from the H", "donated to F, 2.15 Å from the H", "donated to N, 1.82 Å from the H"], "height_over_the_clean_face's_outermost_heavy_atom_ang": 0.1, "binding_energy_eV": {"r²SCAN": 404.21, "HSE06": 404.25, "PBEsol": 404.04}, "shifts": [{"from": "the substrate's own line", "eV": {"r²SCAN": 3.35, "HSE06": 3.31, "PBEsol": 3.1}, "initial-state_part_in_r²SCAN_eV": 1.89, "final-state_part_in_r²SCAN_eV": 1.46}], "in_r²SCAN": {"bader_charge_without_and_with_the_hole_e": [-1.51, -1.41], "correction_for_the_hole's_images_already_included_eV": 3.93}}], "agreement_of_the_functionals": {"shifts_whose_sign_they_agree_on": 4, "shifts_whose_sign_they_disagree_on": 0, "their_mean_span": "0.18 eV, or 5% of the shifts' mean size"}, "clean_face's_top_atoms'_binding_energies_in_r²SCAN_eV": ["N bonded to 2 H and Al, 0.0 Å deep: 401.86", "N bonded to H and 3 Al, 1.8 Å deep: 401.85", "N bonded to 4 Al, 2.7 Å deep: 400.91"], "structure": {"about": "In Å, with z along the outward normal. The atoms with lines are numbered, and the rest of the species and the slab's nearest atoms follow.", "cell_ang": [[10.556, 0.0, 0.0], [-4.685, 8.773, 0.0], [0.0, 0.0, 26.0]], "atoms": ["W1 0.00 0.00 0.00", "F2 0.69 -1.58 0.77", "N3 -0.53 1.11 -1.51", "N4 -3.26 -0.44 -1.58", "F -0.63 -1.39 -1.32", "F 1.45 0.80 0.87", "F 1.56 -0.34 -1.19", "F -0.74 1.45 0.95", "F -1.61 -0.68 0.72", "H -3.23 0.41 -1.02", "H -0.78 2.00 -1.08", "H -2.48 -0.99 -1.22", "H -4.17 -0.93 -1.36", "H 0.84 -1.14 -2.61", "Al -0.53 1.35 -3.36", "Al -3.28 -0.08 -3.47", "H 2.14 1.59 -1.20", "H -1.84 -2.58 -2.53", "H 3.47 0.42 -2.57", "H 1.41 -3.39 -1.04", "N 0.94 -1.40 -3.60", "H -6.43 -1.36 -1.00", "H -1.69 3.42 -2.61", "N -5.74 -1.81 -1.60", "N -1.81 -2.86 -3.51", "H -4.40 2.02 -2.65", "N -1.42 3.02 -3.53", "N -4.16 1.56 -3.56", "N 2.43 2.45 -1.65", "Al -0.74 -1.56 -4.36", "N -4.36 -1.36 -4.32", "H 2.47 3.16 -0.92", "N -1.62 0.10 -4.31"]}, "run_times": ["the ground state of a slab in VASP, in PBEsol and then r²SCAN and then HSE06, with its answer to a field (151 atoms): 1,479 s on 16 vCPUs (AMD EPYC).", "a core hole of a slab in VASP, in PBEsol and then r²SCAN and then HSE06, 4 runs (151 atoms): 785 to 1,140 s each on 16 vCPUs (AMD EPYC, Intel Xeon)."]}